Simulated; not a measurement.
{"material": "Bi on AlGaAs₂(001)", "family": "semiconductors under one contact", "design": {"semiconductor": "AlGaAs2", "face": "(001)", "contact": "Bi"}, "name": "Bi on AlGaAs₂(001)", "semiconductor": "AlGaAs2", "semiconductor_face": "(001)", "contact": "Bi", "contact_structure": "arsenic type", "contact_space_group": "R-3m", "spin": "none, so any magnetic order is left out", "terminating_element": null, "segregated_element": null, "method": "Periodic cells of alternating semiconductor and contact, each with two interfaces and its own orientation of the contact, which takes the strain. The learned potential PET-MAD chose each cell's endings and arrangement. Our DFT code then relaxed all but the semiconductor's middle in r²SCAN (PAW, 480 eV). A barrier joins r²SCAN's Fermi level to the bulk's HSE06 band edges through the electrostatic potential in that middle, with spin–orbit coupling in the valence edge. It and the interface energy are means of the cell's two interfaces. The interface energy is against the bulk semiconductor and the strained contact, whose strain energy is the learned potential's, at the chemical potentials given, which are in the middle of any range that is left free, and against the pure element for any added atoms. That with no reservoir has each cell at the potentials that favour it least, of those that the two crystals allow with the difference between the two mixed elements held as given. A relaxation has settled once its forces are under 0.12 eV/Å and the next step promises under 0.03 eV, or once they are under 0.35 eV/Å and two steps have gained under 0.03 eV.", "check_against_measurements": {"summary": "The calculated electron barriers were compared with 84 published values, for cleanly laid metals and a few silicides on 16 semiconductors, and their difference between two semiconductors under one contact was 0.42 eV off (root mean square), or 0.38 eV without two partly finished cases. Diamond, SiC, GaN and ZnO were then set aside, as their barriers had been 0.6 to 1.2 eV off in separate checks of changing the contact, and on the other eleven it was 0.30 eV off, against 0.58 eV for predicting none, with barriers that were 0.16 eV too low on average, and nearly 0.4 eV on ZnS, ZnTe and CdTe. The difference between two contacts on one III–V crystal was worse than predicting none, and so was that between two nitrides or other such compounds on Si or Ge. On Ge, counting a later comparison, six of the seven contacts that were calculated under 0.35 eV measure 0.49 to 0.60. The ordered alloys, InAs, GaSb, AlSb, AlP, BP, BAs, BeTe, CdSe, the polar faces of CdS, compound contacts on any of these but Si and Ge, hole barriers, interface energies and the effect of changing the face are unchecked.", "properties": {"electron barrier": {"bar": "missed, with an error in a change of 0.42 eV, against a bar of 0.40 and 1.50 for predicting no change, once two partly finished cases are counted", "least_change_taken_as_resolved": "0.45 eV"}}, "failed": {"a barrier's change between two contacts on one III–V crystal": "an error in a change of 0.22 eV, against a bar of 0.40 and 0.17 for predicting no change", "a barrier's change between two nitrides or other such compounds on Si or Ge": "an error in a change of 0.36 eV, against a bar of 0.40 and 0.26 for predicting no change"}}, "notes": ["arsenic's chemical potential is against its layers as r²SCAN relaxed them, which lie much further apart than in grey arsenic", "every interface is clean and at 0 K; the search lets the outer 3 to 4 Å of each crystal mix, which for a reactive metal can take up most or all of the contact, as that may be only 11 Å thick", "the search is short and can miss the lowest arrangement, and the barriers have no image lowering or band bending", "the k-mesh is shifted to leave out the zone's centre, so states at a band's very edge aren't sampled; a negative barrier means that the Fermi level lies in the band, and its size is rough", "VASP supplied the band edges' small steps from the k-mesh to the true extrema, and the spin–orbit shift", "the two mixed elements' chemical potentials differ as the energies of formation of AlAs and GaAs do, or as nearly as the contact allows", "AlGaAs₂ is an ordered crystal, which stands for the alloy with equal parts", "a parent compound's calculated gap is 0.2 to 0.4 eV too narrow, so this crystal's is probably narrower than the real alloy's"], "caution": "Some of these results are doubtful; see the notes after them.", "electron_barrier_eV": 0.76, "hole_barrier_eV": 0.98, "hse06_band_gap_eV": 1.74, "interface_energy_J_per_m2": 0.7, "interface_energy_with_no_reservoir_J_per_m2": 0.75, "values_are": "means over the cells", "cells_without_a_result": 0, "barrier_standard_error_eV": 0.13, "barrier_standard_error_is": "from these cells' scatter", "chemical_potentials_against_the_elements_eV": {"Al": -0.79, "Ga": -0.45, "As": -0.45, "Bi": 0.0}, "cells": [{"contact_face": "(0001)", "contact_strains_percent": [6.3, 2.3], "area_angstrom2": 96.7, "formula": "Al24As54Bi42Ga24", "electron_barrier_eV": 0.41, "hole_barrier_eV": 1.32, "interface_energy_J_per_m2": 0.62, "k_mesh": [4, 2, 1], "largest_force_eV_per_angstrom": 0.068, "relaxation_settled": true, "thickest_mixed_layer_angstrom": 0.0, "contact_atoms": 42, "contact_atoms_over_3.6_angstrom_from_the_semiconductors": 30, "structure_from_the_learned_potential": {"lattice_angstrom": [[-8.029, 0.0, 0.0], [-4.015, -12.044, 0.0], [-4.556, -4.192, 41.564]], "species": ["Bi", "Bi", "Bi", "Bi", "Bi", "Bi", "Bi", "Bi", "Bi", "Bi", "Bi", "As", "As", "As", "As", "As", "As", "Al", "Al", "Al", "Al", "Al", "Al", "As", "As", "As", "As", "As", "As", "Ga", "Ga", "Ga", "Ga", "Ga", "Ga", "As", "As", "As", "As", "As", "As", "Al", "Al", "Al", "Al", "Al", "Al", "As", "As", "As", "As", "As", "As", "Ga", "Ga", "Ga", "Ga", "Ga", "Ga", "As", "As", "As", "As", "As", "As", "Al", "Al", "Al", "Al", "Al", "Al", "As", "As", "As", "As", "As", "As", "Ga", "Ga", "Ga", "Ga", "Ga", "Ga", "As", "As", "As", "As", "As", "As", "Al", "Al", "Al", "Al", "Al", "Al", "As", "As", "As", "As", "As", "As", "Ga", "Ga", "Ga", "Ga", "Ga", "Ga", "As", "As", "As", "As", "As", "As", "Bi", "Bi", "Bi", "Bi", "Bi", "Bi", "Bi", "Bi", "Bi", "Bi", "Bi", "Bi", "Bi", "Bi", "Bi", "Bi", "Bi", "Bi", "Bi", "Bi", "Bi", "Bi", "Bi", "Bi", "Bi", "Bi", "Bi", "Bi", "Bi", "Bi", "Bi"], "cartesian_positions_angstrom": [[-10.018, -8.353, -16.163], [-6.012, -1.084, -16.127], [-1.987, -3.462, -16.157], [-6.013, -10.721, -16.117], [-5.979, -5.904, -16.097], [-3.996, -3.545, -13.219], [-4.028, -11.577, -13.206], [-4.012, -8.455, -13.211], [-7.968, -4.45, -13.201], [-4.018, -0.422, -13.197], [-7.979, -7.567, -13.191], [-10.024, -8.031, -11.371], [-1.987, -3.993, -11.376], [-6.028, -0.014, -11.344], [-5.99, -4.024, -11.318], [-6.018, -12.015, -11.332], [-5.999, -8.014, -11.306], [-2.074, -6.011, -9.951], [-9.972, -10.038, -9.936], [-1.94, -1.994, -9.933], [-6.084, -2.016, -9.917], [-5.963, -6.015, -9.894], [-6.083, -10.021, -9.905], [-8.046, -6.017, -8.585], [-4.008, -2.004, -8.589], [-4.005, -10.032, -8.584], [-8.036, -10.033, -8.476], [-4.002, -6.018, -8.478], [-8.031, -2.004, -8.478], [-8.035, -7.998, -7.085], [-4.014, -0.024, -7.086], [-8.034, -4.036, -7.085], [-4.008, -3.984, -7.086], [-4.007, -8.05, -7.085], [-4.012, -12.014, -7.085], [-10.035, -8.029, -5.672], [-2.006, -4.013, -5.674], [-6.021, -8.028, -5.682], [-6.02, -4.015, -5.681], [-10.035, -12.045, -5.677], [-6.02, -12.043, -5.678], [-10.037, -10.037, -4.256], [-2.007, -6.022, -4.256], [-6.022, -10.037, -4.256], [-6.022, -6.022, -4.256], [-6.022, -2.007, -4.256], [-2.007, -2.007, -4.256], [-8.029, -10.037, -2.844], [-8.029, -6.022, -2.844], [-4.015, -10.037, -2.844], [-4.015, -6.022, -2.844], [-4.015, -2.007, -2.844], [-8.029, -2.007, -2.844], [-8.029, -8.029, -1.422], [-8.029, -4.015, -1.422], [-4.015, -8.029, -1.422], [-4.015, -4.015, -1.422], [-8.029, -12.044, -1.422], [0.0, 0.0, -1.422], [-10.037, -8.029, 0.0], [-2.007, -4.015, 0.0], [-6.022, -8.029, 0.0], [-6.022, -4.015, 0.0], [-10.037, -12.044, 0.0], [-6.022, -12.044, 0.0], [-10.037, -10.037, 1.411], [-2.007, -6.022, 1.411], [-6.022, -10.037, 1.411], [-6.022, -6.022, 1.411], [-6.022, -2.007, 1.411], [-2.007, -2.007, 1.411], [-8.029, -10.037, 2.822], [-8.029, -6.022, 2.822], [-4.015, -10.037, 2.822], [-4.015, -6.022, 2.822], [-4.015, -2.007, 2.822], [-8.029, -2.007, 2.822], [-8.029, -8.029, 4.245], [-8.029, -4.015, 4.245], [-4.015, -8.029, 4.245], [-4.015, -4.015, 4.245], [-8.029, -12.044, 4.245], [0.0, 0.0, 4.245], [-10.035, -8.038, 5.682], [-2.007, -4.02, 5.683], [-6.023, -8.037, 5.682], [-6.022, -4.017, 5.683], [-10.035, -12.044, 5.683], [-6.023, -12.044, 5.682], [-6.017, -6.028, 7.07], [-6.033, -2.006, 7.071], [-2.002, -2.008, 7.07], [-2.018, -6.031, 7.071], [-6.037, -10.04, 7.079], [-10.025, -10.04, 7.082], [-4.018, -10.044, 8.483], [-4.016, -1.96, 8.499], [-8.032, -6.084, 8.5], [-4.019, -5.992, 8.514], [-8.033, -2.053, 8.515], [-8.029, -10.044, 8.57], [-4.021, -8.03, 9.86], [-8.035, -0.015, 9.86], [-4.02, -3.945, 9.887], [-8.037, -4.1, 9.891], [-8.025, -8.038, 9.982], [-4.01, -0.006, 9.982], [-2.015, -4.018, 11.308], [-6.027, -4.028, 11.303], [-10.103, -8.034, 11.348], [-6.087, -0.007, 11.346], [-1.943, -0.01, 11.363], [-5.958, -8.038, 11.361], [-6.475, -2.042, 13.179], [-2.459, -6.002, 13.185], [-1.56, -2.046, 13.2], [-5.575, -5.998, 13.196], [-10.49, -10.042, 13.215], [-5.578, -10.044, 13.239], [-8.078, -5.222, 16.103], [-4.06, -2.87, 16.098], [-8.066, -10.068, 16.123], [-4.083, -7.682, 16.197], [-8.098, -0.409, 16.203], [-9.36, -7.645, 17.627], [-5.394, -5.208, 17.654], [-1.379, -2.869, 17.656], [-5.343, -0.434, 17.628], [-5.414, -10.06, 17.704], [-2.646, -5.271, 20.028], [-6.659, -2.868, 20.028], [-2.656, -0.445, 20.049], [-10.664, -10.088, 20.016], [-6.671, -7.693, 20.049], [-7.986, -10.084, 21.558], [-3.954, -7.698, 21.537], [-7.977, -5.258, 21.545], [-3.962, -2.868, 21.547], [-7.966, -0.423, 21.534], [-9.255, -7.69, 23.924], [-5.241, -5.238, 23.918], [-1.221, -2.912, 23.914], [-5.246, -0.466, 23.926], [-5.193, -10.1, 23.939]]}, "structure_relaxed_in_r2scan": {"lattice_angstrom": [[-8.029, 0.0, 0.0], [-4.015, -12.044, 0.0], [-4.5, -4.196, 41.16]], "species": ["Bi", "Bi", "Bi", "Bi", "Bi", "Bi", "Bi", "Bi", "Bi", "Bi", "Bi", "As", "As", "As", "As", "As", "As", "Al", "Al", "Al", "Al", "Al", "Al", "As", "As", "As", "As", "As", "As", "Ga", "Ga", "Ga", "Ga", "Ga", "Ga", "As", "As", "As", "As", "As", "As", "Al", "Al", "Al", "Al", "Al", "Al", "As", "As", "As", "As", "As", "As", "Ga", "Ga", "Ga", "Ga", "Ga", "Ga", "As", "As", "As", "As", "As", "As", "Al", "Al", "Al", "Al", "Al", "Al", "As", "As", "As", "As", "As", "As", "Ga", "Ga", "Ga", "Ga", "Ga", "Ga", "As", "As", "As", "As", "As", "As", "Al", "Al", "Al", "Al", "Al", "Al", "As", "As", "As", "As", "As", "As", "Ga", "Ga", "Ga", "Ga", "Ga", "Ga", "As", "As", "As", "As", "As", "As", "Bi", "Bi", "Bi", "Bi", "Bi", "Bi", "Bi", "Bi", "Bi", "Bi", "Bi", "Bi", "Bi", "Bi", "Bi", "Bi", "Bi", "Bi", "Bi", "Bi", "Bi", "Bi", "Bi", "Bi", "Bi", "Bi", "Bi", "Bi", "Bi", "Bi", "Bi"], "cartesian_positions_angstrom": [[-9.978, -8.439, -15.996], [-6.042, -1.1, -15.921], [-1.958, -3.401, -15.984], [-6.05, -10.716, -15.905], [-5.886, -5.955, -15.772], [-3.969, -3.622, -13.336], [-3.998, -11.624, -13.236], [-3.979, -8.391, -13.321], [-7.939, -4.418, -13.22], [-3.99, -0.4, -13.218], [-7.938, -7.602, -13.213], [-10.027, -8.033, -11.412], [-2.001, -3.995, -11.413], [-6.005, -0.027, -11.357], [-5.966, -4.037, -11.321], [-5.993, -12.012, -11.344], [-5.968, -8.005, -11.314], [-2.078, -6.012, -9.99], [-9.98, -10.037, -9.973], [-1.955, -2.002, -9.966], [-6.073, -2.034, -9.94], [-6.001, -6.016, -9.906], [-6.072, -10.009, -9.932], [-8.068, -6.019, -8.566], [-4.008, -2.005, -8.571], [-4.003, -10.032, -8.572], [-8.037, -10.034, -8.484], [-4.014, -6.019, -8.485], [-8.035, -2.005, -8.486], [-8.043, -8.006, -7.099], [-4.02, -0.019, -7.101], [-8.04, -4.032, -7.1], [-4.01, -3.994, -7.101], [-4.01, -8.045, -7.101], [-4.018, -12.021, -7.102], [-10.041, -8.03, -5.667], [-2.01, -4.012, -5.669], [-6.025, -8.029, -5.68], [-6.024, -4.015, -5.68], [-10.041, -12.045, -5.674], [-6.026, -12.042, -5.676], [-10.037, -10.037, -4.256], [-2.007, -6.022, -4.256], [-6.022, -10.037, -4.256], [-6.022, -6.022, -4.256], [-6.022, -2.007, -4.256], [-2.007, -2.007, -4.256], [-8.029, -10.037, -2.844], [-8.029, -6.022, -2.844], [-4.015, -10.037, -2.844], [-4.015, -6.022, -2.844], [-4.015, -2.007, -2.844], [-8.029, -2.007, -2.844], [-8.029, -8.029, -1.422], [-8.029, -4.015, -1.422], [-4.015, -8.029, -1.422], [-4.015, -4.015, -1.422], [-8.029, -12.044, -1.422], [0.0, 0.0, -1.422], [-10.037, -8.029, 0.0], [-2.007, -4.015, 0.0], [-6.022, -8.029, 0.0], [-6.022, -4.015, 0.0], [-10.037, -12.044, 0.0], [-6.022, -12.044, 0.0], [-10.037, -10.037, 1.411], [-2.007, -6.022, 1.411], [-6.022, -10.037, 1.411], [-6.022, -6.022, 1.411], [-6.022, -2.007, 1.411], [-2.007, -2.007, 1.411], [-8.029, -10.037, 2.822], [-8.029, -6.022, 2.822], [-4.015, -10.037, 2.822], [-4.015, -6.022, 2.822], [-4.015, -2.007, 2.822], [-8.029, -2.007, 2.822], [-8.029, -8.029, 4.245], [-8.029, -4.015, 4.245], [-4.015, -8.029, 4.245], [-4.015, -4.015, 4.245], [-8.029, -12.044, 4.245], [0.0, 0.0, 4.245], [-10.037, -8.036, 5.677], [-2.009, -4.017, 5.678], [-6.026, -8.036, 5.675], [-6.025, -4.017, 5.678], [-10.037, -12.042, 5.677], [-6.026, -12.042, 5.676], [-6.025, -6.03, 7.097], [-6.041, -2.006, 7.099], [-2.01, -2.005, 7.098], [-2.025, -6.029, 7.099], [-6.04, -10.039, 7.107], [-10.028, -10.039, 7.11], [-4.022, -10.042, 8.499], [-4.027, -1.969, 8.514], [-8.041, -6.071, 8.515], [-4.028, -5.998, 8.533], [-8.043, -2.039, 8.535], [-8.034, -10.041, 8.58], [-4.032, -8.033, 9.93], [-8.051, -0.004, 9.934], [-4.04, -3.953, 9.943], [-8.056, -4.086, 9.943], [-8.027, -8.03, 10.026], [-4.012, -0.01, 10.024], [-2.038, -4.015, 11.367], [-6.053, -4.024, 11.364], [-10.107, -8.055, 11.42], [-6.091, 0.031, 11.415], [-1.961, 0.032, 11.436], [-5.971, -8.072, 11.432], [-6.491, -2.003, 13.232], [-2.481, -6.027, 13.246], [-1.6, -2.015, 13.267], [-5.623, -6.025, 13.262], [-10.524, -10.03, 13.358], [-5.578, -10.034, 13.42], [-8.061, -5.176, 15.972], [-4.053, -2.875, 15.975], [-8.033, -10.062, 16.067], [-4.093, -7.695, 16.109], [-8.107, -0.39, 16.106], [-9.332, -7.577, 17.502], [-5.417, -5.144, 17.56], [-1.402, -2.864, 17.55], [-5.336, -0.433, 17.509], [-5.419, -10.048, 17.661], [-2.596, -5.301, 19.907], [-6.619, -2.88, 19.898], [-2.603, -0.433, 19.939], [-10.599, -10.109, 19.926], [-6.628, -7.738, 19.931], [-7.929, -10.075, 21.479], [-3.912, -7.704, 21.424], [-7.944, -5.264, 21.407], [-3.944, -2.846, 21.413], [-7.936, -0.393, 21.444], [-9.212, -7.747, 23.781], [-5.168, -5.178, 23.694], [-1.147, -3.018, 23.672], [-5.171, -0.515, 23.745], [-5.073, -10.138, 23.842]]}}, {"contact_face": "(11-20)", "contact_strains_percent": [2.3, -3.0], "area_angstrom2": 96.7, "formula": "Al24As54Bi36Ga30", "electron_barrier_eV": 0.71, "hole_barrier_eV": 1.03, "interface_energy_J_per_m2": 0.76, "rough_electron_barriers_at_the_semiconductors_upper_and_lower_faces_from_the_field_in_its_middle_eV": [0.48, 0.93], "k_mesh": [4, 2, 1], "largest_force_eV_per_angstrom": 0.107, "relaxation_settled": true, "thickest_mixed_layer_angstrom": 0.0, "contact_atoms": 36, "contact_atoms_over_3.6_angstrom_from_the_semiconductors": 24, "structure_from_the_learned_potential": {"lattice_angstrom": [[8.029, 0.0, 0.0], [0.0, 12.044, 0.0], [1.408, -0.201, 40.823]], "species": ["Bi", "Bi", "Bi", "Bi", "Bi", "Bi", "Bi", "Bi", "Bi", "Bi", "Bi", "Bi", "Ga", "Ga", "Ga", "Ga", "Ga", "Ga", "As", "As", "As", "As", "As", "As", "Al", "Al", "Al", "Al", "Al", "Al", "As", "As", "As", "As", "As", "As", "Ga", "Ga", "Ga", "Ga", "Ga", "Ga", "As", "As", "As", "As", "As", "As", "Al", "Al", "Al", "Al", "Al", "Al", "As", "As", "As", "As", "As", "As", "Ga", "Ga", "Ga", "Ga", "Ga", "Ga", "As", "As", "As", "As", "As", "As", "Al", "Al", "Al", "Al", "Al", "Al", "As", "As", "As", "As", "As", "As", "Ga", "Ga", "Ga", "Ga", "Ga", "Ga", "As", "As", "As", "As", "As", "As", "Al", "Al", "Al", "Al", "Al", "Al", "As", "As", "As", "As", "As", "As", "Ga", "Ga", "Ga", "Ga", "Ga", "Ga", "As", "As", "As", "As", "As", "As", "Bi", "Bi", "Bi", "Bi", "Bi", "Bi", "Bi", "Bi", "Bi", "Bi", "Bi", "Bi", "Bi", "Bi", "Bi", "Bi", "Bi", "Bi", "Bi", "Bi", "Bi", "Bi", "Bi", "Bi"], "cartesian_positions_angstrom": [[5.823, 5.16, -17.574], [6.038, 11.09, -17.592], [3.465, 7.073, -17.664], [0.386, 9.212, -17.657], [3.131, 1.18, -17.581], [0.702, 3.001, -17.579], [3.683, 10.036, -14.688], [0.347, 6.02, -14.694], [7.548, 2.018, -14.627], [4.474, 2.029, -14.626], [3.385, 6.017, -14.568], [0.65, 10.036, -14.556], [4.041, 12.018, -12.814], [8.007, 4.064, -12.805], [3.909, 8.083, -12.778], [0.118, 7.955, -12.777], [0.04, 0.047, -12.78], [3.982, 3.981, -12.759], [6.028, 8.035, -11.476], [6.009, 4.074, -11.357], [6.043, 12.0, -11.37], [2.046, 0.059, -11.35], [1.971, 3.972, -11.342], [2.014, 8.037, -11.233], [6.024, 2.012, -9.969], [6.034, 9.999, -9.958], [6.015, 6.077, -9.952], [2.007, 10.087, -9.905], [2.011, 5.989, -9.901], [2.006, 2.014, -9.882], [4.032, 10.042, -8.528], [8.016, 6.026, -8.523], [8.021, 10.043, -8.517], [4.026, 6.025, -8.514], [8.009, 2.009, -8.518], [4.036, 2.01, -8.52], [4.013, 8.036, -7.094], [0.006, 8.033, -7.093], [8.02, 4.02, -7.093], [4.028, 12.046, -7.094], [8.017, 12.047, -7.088], [4.031, 4.018, -7.09], [6.022, 0.0, -5.658], [6.026, 4.014, -5.658], [6.024, 8.03, -5.671], [2.01, -0.0, -5.677], [2.01, 4.015, -5.677], [2.01, 8.03, -5.667], [6.022, 10.037, -4.256], [6.022, 2.007, -4.256], [6.022, 6.022, -4.256], [2.007, 10.037, -4.256], [2.007, 2.007, -4.256], [2.007, 6.022, -4.256], [0.0, 10.037, -2.844], [0.0, 2.007, -2.844], [0.0, 6.022, -2.844], [4.015, 10.037, -2.844], [4.015, 2.007, -2.844], [4.015, 6.022, -2.844], [0.0, 0.0, -1.422], [8.029, 4.015, -1.422], [8.029, 8.029, -1.422], [4.015, 12.044, -1.422], [4.015, 4.015, -1.422], [4.015, 8.029, -1.422], [6.022, 0.0, 0.0], [6.022, 4.015, 0.0], [6.022, 8.029, 0.0], [2.007, 0.0, 0.0], [2.007, 4.015, 0.0], [2.007, 8.029, 0.0], [6.022, 10.037, 1.411], [6.022, 2.007, 1.411], [6.022, 6.022, 1.411], [2.007, 10.037, 1.411], [2.007, 2.007, 1.411], [2.007, 6.022, 1.411], [0.0, 10.037, 2.822], [0.0, 2.007, 2.822], [0.0, 6.022, 2.822], [4.015, 10.037, 2.822], [4.015, 2.007, 2.822], [4.015, 6.022, 2.822], [0.0, 0.0, 4.245], [8.029, 4.015, 4.245], [8.029, 8.029, 4.245], [4.015, 12.044, 4.245], [4.015, 4.015, 4.245], [4.015, 8.029, 4.245], [6.03, -0.004, 5.682], [6.03, 4.012, 5.682], [6.017, 8.026, 5.682], [2.0, -0.004, 5.684], [2.0, 4.016, 5.683], [2.013, 8.023, 5.682], [1.973, 2.007, 7.069], [2.01, 10.029, 7.073], [6.052, 2.003, 7.072], [6.012, 6.019, 7.072], [6.008, 10.034, 7.074], [2.013, 6.02, 7.082], [4.011, 2.004, 8.446], [8.023, 9.991, 8.504], [8.022, 6.05, 8.512], [4.007, 10.061, 8.52], [4.018, 5.988, 8.524], [8.028, 2.004, 8.567], [4.013, 8.026, 9.868], [4.012, 0.065, 9.896], [8.021, 11.969, 9.905], [4.026, 3.941, 9.901], [0.012, 4.075, 9.921], [8.022, 8.023, 9.971], [6.012, 12.034, 11.311], [2.001, 12.039, 11.348], [2.027, 3.976, 11.332], [6.024, 4.006, 11.353], [2.058, 8.022, 11.333], [5.954, 8.018, 11.373], [6.453, 1.982, 13.194], [5.539, 10.053, 13.205], [1.548, 1.983, 13.226], [5.535, 5.996, 13.22], [2.416, 10.038, 13.213], [2.41, 5.987, 13.184], [0.803, 6.842, 16.62], [0.547, 1.007, 16.641], [3.464, 10.827, 16.676], [3.226, 4.987, 16.658], [6.159, 2.818, 16.701], [5.854, 8.947, 16.659], [4.576, 0.979, 18.632], [7.308, 5.07, 18.63], [1.902, 9.012, 18.622], [4.744, 6.771, 18.653], [7.428, 10.792, 18.582], [2.105, 2.803, 18.613], [0.55, 1.003, 21.268], [3.258, 5.045, 21.251], [5.964, 9.188, 21.184], [0.697, 6.655, 21.208], [3.413, 10.828, 21.228], [6.091, 2.796, 21.282]]}, "structure_relaxed_in_r2scan": {"lattice_angstrom": [[8.029, 0.0, 0.0], [0.0, 12.044, 0.0], [1.436, -0.168, 40.684]], "species": ["Bi", "Bi", "Bi", "Bi", "Bi", "Bi", "Bi", "Bi", "Bi", "Bi", "Bi", "Bi", "Ga", "Ga", "Ga", "Ga", "Ga", "Ga", "As", "As", "As", "As", "As", "As", "Al", "Al", "Al", "Al", "Al", "Al", "As", "As", "As", "As", "As", "As", "Ga", "Ga", "Ga", "Ga", "Ga", "Ga", "As", "As", "As", "As", "As", "As", "Al", "Al", "Al", "Al", "Al", "Al", "As", "As", "As", "As", "As", "As", "Ga", "Ga", "Ga", "Ga", "Ga", "Ga", "As", "As", "As", "As", "As", "As", "Al", "Al", "Al", "Al", "Al", "Al", "As", "As", "As", "As", "As", "As", "Ga", "Ga", "Ga", "Ga", "Ga", "Ga", "As", "As", "As", "As", "As", "As", "Al", "Al", "Al", "Al", "Al", "Al", "As", "As", "As", "As", "As", "As", "Ga", "Ga", "Ga", "Ga", "Ga", "Ga", "As", "As", "As", "As", "As", "As", "Bi", "Bi", "Bi", "Bi", "Bi", "Bi", "Bi", "Bi", "Bi", "Bi", "Bi", "Bi", "Bi", "Bi", "Bi", "Bi", "Bi", "Bi", "Bi", "Bi", "Bi", "Bi", "Bi", "Bi"], "cartesian_positions_angstrom": [[5.737, 5.027, -17.507], [6.123, 11.16, -17.522], [3.534, 7.115, -17.586], [0.346, 9.118, -17.62], [3.036, 1.018, -17.542], [0.739, 3.024, -17.513], [3.689, 10.048, -14.701], [0.314, 6.03, -14.705], [7.532, 2.012, -14.619], [4.499, 2.04, -14.651], [3.328, 5.97, -14.586], [0.674, 10.086, -14.575], [4.05, 12.041, -12.833], [7.999, 4.062, -12.824], [3.908, 8.052, -12.827], [0.104, 8.002, -12.816], [0.032, 0.072, -12.756], [3.999, 3.92, -12.74], [6.019, 8.035, -11.489], [6.02, 4.071, -11.347], [6.034, 12.008, -11.36], [2.056, 0.054, -11.353], [1.968, 3.982, -11.352], [2.01, 8.038, -11.274], [6.027, 2.014, -9.967], [6.024, 9.993, -9.971], [6.022, 6.084, -9.963], [2.006, 10.075, -9.93], [2.014, 6.002, -9.927], [2.009, 2.016, -9.897], [4.025, 10.039, -8.525], [8.023, 6.03, -8.522], [8.019, 10.039, -8.523], [4.027, 6.03, -8.517], [8.015, 2.009, -8.51], [4.035, 2.014, -8.513], [4.01, 8.035, -7.098], [0.008, 8.034, -7.099], [8.022, 4.023, -7.1], [4.025, 12.044, -7.101], [8.015, 12.042, -7.096], [4.031, 4.022, -7.096], [6.019, 0.0, -5.661], [6.027, 4.016, -5.66], [6.024, 8.031, -5.673], [2.006, -0.001, -5.678], [2.01, 4.017, -5.678], [2.008, 8.031, -5.665], [6.022, 10.037, -4.256], [6.022, 2.007, -4.256], [6.022, 6.022, -4.256], [2.007, 10.037, -4.256], [2.007, 2.007, -4.256], [2.007, 6.022, -4.256], [0.0, 10.037, -2.844], [0.0, 2.007, -2.844], [0.0, 6.022, -2.844], [4.015, 10.037, -2.844], [4.015, 2.007, -2.844], [4.015, 6.022, -2.844], [0.0, 0.0, -1.422], [8.029, 4.015, -1.422], [8.029, 8.029, -1.422], [4.015, 12.044, -1.422], [4.015, 4.015, -1.422], [4.015, 8.029, -1.422], [6.022, 0.0, 0.0], [6.022, 4.015, 0.0], [6.022, 8.029, 0.0], [2.007, 0.0, 0.0], [2.007, 4.015, 0.0], [2.007, 8.029, 0.0], [6.022, 10.037, 1.411], [6.022, 2.007, 1.411], [6.022, 6.022, 1.411], [2.007, 10.037, 1.411], [2.007, 2.007, 1.411], [2.007, 6.022, 1.411], [0.0, 10.037, 2.822], [0.0, 2.007, 2.822], [0.0, 6.022, 2.822], [4.015, 10.037, 2.822], [4.015, 2.007, 2.822], [4.015, 6.022, 2.822], [0.0, 0.0, 4.245], [8.029, 4.015, 4.245], [8.029, 8.029, 4.245], [4.015, 12.044, 4.245], [4.015, 4.015, 4.245], [4.015, 8.029, 4.245], [6.03, 0.006, 5.676], [6.029, 4.014, 5.675], [6.016, 8.04, 5.678], [2.0, 0.004, 5.679], [2.002, 4.023, 5.675], [2.014, 8.031, 5.678], [1.986, 2.019, 7.09], [2.011, 10.038, 7.094], [6.051, 2.01, 7.099], [6.022, 6.027, 7.081], [6.009, 10.05, 7.101], [2.021, 6.027, 7.1], [4.014, 2.017, 8.471], [8.027, 10.012, 8.514], [8.026, 6.058, 8.51], [4.004, 10.092, 8.536], [4.035, 6.007, 8.524], [8.041, 2.023, 8.572], [4.013, 8.048, 9.901], [4.006, 0.085, 9.974], [8.027, 12.0, 9.945], [4.044, 3.972, 9.938], [0.03, 4.088, 9.956], [8.023, 8.033, 9.991], [6.024, 11.976, 11.344], [1.986, 12.0, 11.442], [2.048, 4.006, 11.365], [6.046, 4.062, 11.404], [2.056, 8.062, 11.354], [5.954, 8.056, 11.421], [6.423, 1.965, 13.184], [5.517, 10.0, 13.39], [1.555, 1.988, 13.283], [5.546, 6.082, 13.302], [2.437, 9.974, 13.38], [2.436, 6.045, 13.223], [0.774, 6.797, 16.52], [0.544, 0.955, 16.479], [3.427, 10.775, 16.626], [3.223, 4.955, 16.542], [6.163, 2.8, 16.59], [5.751, 8.803, 16.552], [4.621, 0.998, 18.506], [7.317, 5.044, 18.548], [1.855, 8.942, 18.528], [4.69, 6.631, 18.62], [7.365, 10.656, 18.387], [2.091, 2.715, 18.421], [0.621, 1.11, 21.194], [3.31, 5.16, 21.234], [6.101, 9.302, 21.101], [0.623, 6.587, 21.151], [3.402, 10.728, 21.131], [6.016, 2.685, 21.216]]}}, {"contact_face": "(10-11)", "contact_strains_percent": [3.6, -5.1], "area_angstrom2": 96.7, "formula": "Al24As53Bi36Ga29", "electron_barrier_eV": 0.98, "hole_barrier_eV": 0.76, "interface_energy_J_per_m2": 0.69, "rough_electron_barriers_at_the_semiconductors_upper_and_lower_faces_from_the_field_in_its_middle_eV": [0.93, 1.04], "k_mesh": [4, 2, 1], "largest_force_eV_per_angstrom": 0.09, "relaxation_settled": true, "thickest_mixed_layer_angstrom": 0.0, "contact_atoms": 36, "contact_atoms_over_3.6_angstrom_from_the_semiconductors": 24, "structure_from_the_learned_potential": {"lattice_angstrom": [[-8.029, 0.0, 0.0], [-4.015, -12.044, 0.0], [2.396, 5.8, 39.536]], "species": ["Bi", "Bi", "Bi", "Bi", "Bi", "Bi", "Bi", "Bi", "Bi", "Bi", "Ga", "Ga", "Ga", "Ga", "Ga", "As", "As", "As", "As", "As", "As", "Al", "Al", "Al", "Al", "Al", "Al", "As", "As", "As", "As", "As", "As", "Ga", "Ga", "Ga", "Ga", "Ga", "Ga", "As", "As", "As", "As", "As", "As", "Al", "Al", "Al", "Al", "Al", "Al", "As", "As", "As", "As", "As", "As", "Ga", "Ga", "Ga", "Ga", "Ga", "Ga", "As", "As", "As", "As", "As", "As", "Al", "Al", "Al", "Al", "Al", "Al", "As", "As", "As", "As", "As", "As", "Ga", "Ga", "Ga", "Ga", "Ga", "Ga", "As", "As", "As", "As", "As", "As", "Al", "Al", "Al", "Al", "Al", "Al", "As", "As", "As", "As", "As", "As", "Ga", "Ga", "Ga", "Ga", "Ga", "Ga", "As", "As", "As", "As", "As", "Bi", "Bi", "Bi", "Bi", "Bi", "Bi", "Bi", "Bi", "Bi", "Bi", "Bi", "Bi", "Bi", "Bi", "Bi", "Bi", "Bi", "Bi", "Bi", "Bi", "Bi", "Bi", "Bi", "Bi", "Bi", "Bi"], "cartesian_positions_angstrom": [[-1.644, -3.483, -16.537], [-5.774, -6.05, -16.364], [-5.89, -10.75, -16.255], [-5.751, -1.28, -16.094], [-4.283, -3.759, -15.072], [-8.446, -10.011, -14.719], [-8.357, -6.104, -14.754], [-3.736, -9.456, -14.528], [-8.158, -1.849, -14.414], [-4.065, -0.488, -13.112], [-7.951, -4.176, -12.849], [-4.098, -11.559, -12.794], [-7.999, -8.027, -12.774], [-4.043, -7.398, -12.646], [-3.983, -4.881, -12.566], [-1.954, -4.043, -11.413], [-6.131, 0.002, -11.368], [-5.996, -4.065, -11.37], [-6.04, -7.988, -11.318], [-10.018, -7.998, -11.348], [-6.004, -11.964, -11.313], [-1.982, -2.015, -9.989], [-6.043, -2.036, -9.967], [-10.016, -10.004, -9.946], [-9.978, -6.003, -9.907], [-6.037, -9.978, -9.896], [-6.081, -6.011, -9.874], [-4.008, -1.999, -8.581], [-8.032, -2.028, -8.533], [-4.008, -6.017, -8.545], [-4.001, -10.031, -8.532], [-8.039, -10.023, -8.5], [-8.039, -6.013, -8.438], [-4.012, -4.008, -7.123], [-4.013, -0.01, -7.11], [-8.026, -0.003, -7.111], [-4.005, -8.014, -7.104], [-8.032, -4.0, -7.057], [-8.034, -8.031, -7.055], [-10.046, -8.031, -5.654], [-2.022, -4.007, -5.665], [-6.008, -8.032, -5.665], [-6.006, -4.008, -5.668], [-10.034, -12.049, -5.679], [-6.019, -12.047, -5.681], [-10.037, -10.037, -4.256], [-2.007, -6.022, -4.256], [-6.022, -10.037, -4.256], [-6.022, -6.022, -4.256], [-6.022, -2.007, -4.256], [-2.007, -2.007, -4.256], [-8.029, -10.037, -2.844], [-8.029, -6.022, -2.844], [-4.015, -10.037, -2.844], [-4.015, -6.022, -2.844], [-4.015, -2.007, -2.844], [-8.029, -2.007, -2.844], [-8.029, -8.029, -1.422], [-8.029, -4.015, -1.422], [-4.015, -8.029, -1.422], [-4.015, -4.015, -1.422], [-8.029, -12.044, -1.422], [0.0, 0.0, -1.422], [-10.037, -8.029, 0.0], [-2.007, -4.015, 0.0], [-6.022, -8.029, 0.0], [-6.022, -4.015, 0.0], [-10.037, -12.044, 0.0], [-6.022, -12.044, 0.0], [-10.037, -10.037, 1.411], [-2.007, -6.022, 1.411], [-6.022, -10.037, 1.411], [-6.022, -6.022, 1.411], [-6.022, -2.007, 1.411], [-2.007, -2.007, 1.411], [-8.029, -10.037, 2.822], [-8.029, -6.022, 2.822], [-4.015, -10.037, 2.822], [-4.015, -6.022, 2.822], [-4.015, -2.007, 2.822], [-8.029, -2.007, 2.822], [-8.029, -8.029, 4.245], [-8.029, -4.015, 4.245], [-4.015, -8.029, 4.245], [-4.015, -4.015, 4.245], [-8.029, -12.044, 4.245], [0.0, 0.0, 4.245], [-10.037, -8.046, 5.67], [-2.006, -3.998, 5.697], [-6.022, -8.049, 5.663], [-6.022, -4.014, 5.683], [-10.035, -12.046, 5.67], [-6.022, -12.047, 5.666], [-6.009, -6.046, 7.054], [-2.021, -6.035, 7.06], [-6.041, -10.052, 7.078], [-6.033, -1.996, 7.086], [-10.021, -10.05, 7.092], [-1.991, -1.974, 7.112], [-8.026, -6.094, 8.456], [-4.028, -10.08, 8.458], [-4.02, -6.047, 8.495], [-4.027, -1.922, 8.516], [-8.02, -10.054, 8.538], [-8.012, -1.982, 8.561], [-4.021, -3.97, 9.809], [-8.011, -4.096, 9.818], [-3.957, -8.097, 9.878], [-8.108, -8.04, 9.965], [-11.951, -11.997, 10.008], [-8.143, -12.015, 10.058], [-2.012, -4.129, 11.212], [-6.011, -4.053, 11.229], [-5.989, -8.169, 11.312], [-1.997, -0.043, 11.346], [-10.083, -8.369, 11.369], [-10.069, -11.461, 11.924], [-2.467, -6.21, 12.979], [-5.605, -6.095, 13.051], [-1.708, -2.156, 13.079], [-6.539, -2.182, 13.159], [-5.667, -10.16, 13.284], [-8.263, -10.027, 15.299], [-4.38, -2.863, 15.6], [-8.304, -5.309, 15.664], [-8.343, -0.375, 15.768], [-4.254, -7.773, 15.789], [-2.924, -5.414, 17.274], [-6.959, -2.982, 17.288], [-3.118, -0.338, 17.025], [-10.982, -10.215, 17.286], [-7.033, -7.793, 17.082], [-5.811, -0.294, 19.459], [-5.651, -10.117, 19.428], [-9.789, -7.383, 19.48], [-5.876, -5.039, 19.489], [-1.795, -2.74, 19.481], [-8.512, -5.106, 21.072], [-4.382, -2.872, 21.106], [-0.395, -0.406, 21.02], [-8.366, -10.17, 21.134], [-4.424, -7.652, 20.975]]}, "structure_relaxed_in_r2scan": {"lattice_angstrom": [[-8.029, 0.0, 0.0], [-4.015, -12.044, 0.0], [2.337, 5.939, 39.473]], "species": ["Bi", "Bi", "Bi", "Bi", "Bi", "Bi", "Bi", "Bi", "Bi", "Bi", "Ga", "Ga", "Ga", "Ga", "Ga", "As", "As", "As", "As", "As", "As", "Al", "Al", "Al", "Al", "Al", "Al", "As", "As", "As", "As", "As", "As", "Ga", "Ga", "Ga", "Ga", "Ga", "Ga", "As", "As", "As", "As", "As", "As", "Al", "Al", "Al", "Al", "Al", "Al", "As", "As", "As", "As", "As", "As", "Ga", "Ga", "Ga", "Ga", "Ga", "Ga", "As", "As", "As", "As", "As", "As", "Al", "Al", "Al", "Al", "Al", "Al", "As", "As", "As", "As", "As", "As", "Ga", "Ga", "Ga", "Ga", "Ga", "Ga", "As", "As", "As", "As", "As", "As", "Al", "Al", "Al", "Al", "Al", "Al", "As", "As", "As", "As", "As", "As", "Ga", "Ga", "Ga", "Ga", "Ga", "Ga", "As", "As", "As", "As", "As", "Bi", "Bi", "Bi", "Bi", "Bi", "Bi", "Bi", "Bi", "Bi", "Bi", "Bi", "Bi", "Bi", "Bi", "Bi", "Bi", "Bi", "Bi", "Bi", "Bi", "Bi", "Bi", "Bi", "Bi", "Bi", "Bi"], "cartesian_positions_angstrom": [[-1.663, -3.627, -16.458], [-5.766, -6.14, -16.324], [-5.833, -10.846, -16.183], [-5.721, -1.249, -16.102], [-4.332, -3.789, -15.077], [-8.469, -10.102, -14.762], [-8.366, -6.09, -14.746], [-3.676, -9.392, -14.588], [-8.185, -1.794, -14.452], [-4.036, -0.519, -13.073], [-7.949, -4.12, -12.866], [-4.076, -11.505, -12.821], [-8.038, -8.142, -12.791], [-4.067, -7.414, -12.676], [-3.989, -4.883, -12.557], [-1.954, -4.022, -11.417], [-6.127, 0.003, -11.372], [-6.006, -4.049, -11.358], [-6.067, -7.974, -11.326], [-10.039, -7.987, -11.352], [-5.974, -11.953, -11.309], [-1.972, -2.005, -9.989], [-6.046, -2.029, -9.962], [-10.019, -10.0, -9.958], [-9.974, -5.993, -9.919], [-6.033, -9.964, -9.903], [-6.098, -6.004, -9.879], [-4.004, -1.994, -8.575], [-8.031, -2.018, -8.518], [-4.01, -6.01, -8.548], [-4.0, -10.02, -8.527], [-8.04, -10.021, -8.502], [-8.046, -6.007, -8.427], [-4.014, -4.005, -7.128], [-4.012, -0.007, -7.112], [-8.028, 0.008, -7.11], [-4.004, -8.007, -7.108], [-8.034, -3.993, -7.053], [-8.036, -8.033, -7.059], [-10.046, -8.029, -5.657], [-2.026, -4.007, -5.665], [-6.009, -8.03, -5.67], [-6.007, -4.007, -5.67], [-10.034, -12.046, -5.68], [-6.021, -12.045, -5.68], [-10.037, -10.037, -4.256], [-2.007, -6.022, -4.256], [-6.022, -10.037, -4.256], [-6.022, -6.022, -4.256], [-6.022, -2.007, -4.256], [-2.007, -2.007, -4.256], [-8.029, -10.037, -2.844], [-8.029, -6.022, -2.844], [-4.015, -10.037, -2.844], [-4.015, -6.022, -2.844], [-4.015, -2.007, -2.844], [-8.029, -2.007, -2.844], [-8.029, -8.029, -1.422], [-8.029, -4.015, -1.422], [-4.015, -8.029, -1.422], [-4.015, -4.015, -1.422], [-8.029, -12.044, -1.422], [0.0, 0.0, -1.422], [-10.037, -8.029, 0.0], [-2.007, -4.015, 0.0], [-6.022, -8.029, 0.0], [-6.022, -4.015, 0.0], [-10.037, -12.044, 0.0], [-6.022, -12.044, 0.0], [-10.037, -10.037, 1.411], [-2.007, -6.022, 1.411], [-6.022, -10.037, 1.411], [-6.022, -6.022, 1.411], [-6.022, -2.007, 1.411], [-2.007, -2.007, 1.411], [-8.029, -10.037, 2.822], [-8.029, -6.022, 2.822], [-4.015, -10.037, 2.822], [-4.015, -6.022, 2.822], [-4.015, -2.007, 2.822], [-8.029, -2.007, 2.822], [-8.029, -8.029, 4.245], [-8.029, -4.015, 4.245], [-4.015, -8.029, 4.245], [-4.015, -4.015, 4.245], [-8.029, -12.044, 4.245], [0.0, 0.0, 4.245], [-10.037, -8.044, 5.666], [-2.006, -3.999, 5.686], [-6.022, -8.05, 5.659], [-6.022, -4.017, 5.674], [-10.035, -12.046, 5.664], [-6.024, -12.046, 5.663], [-6.006, -6.047, 7.061], [-2.015, -6.032, 7.065], [-6.042, -10.05, 7.088], [-6.031, -2.003, 7.085], [-10.021, -10.049, 7.096], [-1.991, -1.979, 7.112], [-8.02, -6.093, 8.458], [-4.026, -10.078, 8.458], [-4.015, -6.038, 8.5], [-4.026, -1.925, 8.505], [-8.024, -10.053, 8.548], [-8.011, -1.986, 8.553], [-4.024, -3.962, 9.828], [-8.012, -4.093, 9.832], [-3.939, -8.084, 9.885], [-8.105, -8.034, 9.977], [-11.963, -12.008, 10.009], [-8.173, -12.03, 10.06], [-2.012, -4.118, 11.224], [-6.017, -4.055, 11.257], [-5.967, -8.166, 11.31], [-2.014, -0.044, 11.329], [-10.073, -8.361, 11.395], [-10.097, -11.493, 11.937], [-2.436, -6.194, 12.998], [-5.587, -6.112, 13.064], [-1.71, -2.122, 13.075], [-6.575, -2.199, 13.196], [-5.615, -10.164, 13.25], [-8.252, -10.024, 15.234], [-4.327, -2.854, 15.648], [-8.273, -5.3, 15.687], [-8.307, -0.415, 15.78], [-4.239, -7.807, 15.803], [-2.948, -5.41, 17.249], [-6.952, -2.969, 17.287], [-3.097, -0.324, 17.021], [-10.85, -10.236, 17.235], [-7.015, -7.821, 17.082], [-5.852, -0.24, 19.478], [-5.627, -10.137, 19.459], [-9.801, -7.412, 19.504], [-5.906, -5.074, 19.496], [-1.819, -2.698, 19.461], [-8.583, -5.094, 21.072], [-4.409, -2.878, 21.089], [-0.41, -0.456, 21.108], [-8.325, -10.102, 21.056], [-4.458, -7.63, 20.955]]}}, {"contact_face": "(10-11)", "contact_strains_percent": [3.4, -0.9], "area_angstrom2": 80.6, "formula": "Al20As40Bi29Ga20", "electron_barrier_eV": 0.92, "hole_barrier_eV": 0.82, "interface_energy_J_per_m2": 0.73, "rough_electron_barriers_at_the_semiconductors_upper_and_lower_faces_from_the_field_in_its_middle_eV": [1.01, 0.83], "k_mesh": [4, 4, 1], "largest_force_eV_per_angstrom": 0.037, "relaxation_settled": true, "thickest_mixed_layer_angstrom": 0.0, "contact_atoms": 29, "contact_atoms_over_3.6_angstrom_from_the_semiconductors": 19, "structure_from_the_learned_potential": {"lattice_angstrom": [[4.015, 8.029, 0.0], [-8.029, 4.015, 0.0], [-2.137, 0.93, 36.78]], "species": ["Bi", "Bi", "Bi", "Bi", "Bi", "As", "As", "As", "As", "As", "Al", "Al", "Al", "Al", "Al", "As", "As", "As", "As", "As", "Ga", "Ga", "Ga", "Ga", "Ga", "As", "As", "As", "As", "As", "Al", "Al", "Al", "Al", "Al", "As", "As", "As", "As", "As", "Ga", "Ga", "Ga", "Ga", "Ga", "As", "As", "As", "As", "As", "Al", "Al", "Al", "Al", "Al", "As", "As", "As", "As", "As", "Ga", "Ga", "Ga", "Ga", "Ga", "As", "As", "As", "As", "As", "Al", "Al", "Al", "Al", "Al", "As", "As", "As", "As", "As", "Ga", "Ga", "Ga", "Ga", "Ga", "Bi", "Bi", "Bi", "Bi", "Bi", "Bi", "Bi", "Bi", "Bi", "Bi", "Bi", "Bi", "Bi", "Bi", "Bi", "Bi", "Bi", "Bi", "Bi", "Bi", "Bi", "Bi", "Bi", "Bi"], "cartesian_positions_angstrom": [[0.253, 7.417, -13.541], [-0.096, 0.522, -13.183], [-3.988, 4.396, -13.108], [-3.957, 7.564, -13.13], [0.024, 4.303, -13.201], [1.976, 8.03, -11.317], [-1.845, 7.974, -11.439], [-6.075, 4.016, -11.357], [-1.952, 4.068, -11.283], [-6.007, 8.024, -11.291], [-2.022, 9.962, -10.011], [-2.038, 1.998, -9.927], [2.068, 6.04, -9.905], [-1.979, 6.096, -9.901], [-6.075, 6.005, -9.897], [-0.036, 10.05, -8.552], [0.034, 6.033, -8.518], [-3.971, 10.032, -8.518], [-0.038, 2.007, -8.503], [-4.024, 6.028, -8.541], [0.008, 8.043, -7.095], [-0.001, 4.028, -7.079], [0.006, -0.004, -7.079], [-4.009, 8.023, -7.086], [-4.025, 4.023, -7.102], [-6.018, 4.017, -5.668], [2.011, 4.014, -5.671], [2.009, 8.03, -5.671], [-2.016, 4.015, -5.677], [-1.999, 8.028, -5.674], [-2.007, 10.037, -4.256], [-6.022, 6.022, -4.256], [2.007, 6.022, -4.256], [-2.007, 2.007, -4.256], [-2.007, 6.022, -4.256], [0.0, 10.037, -2.844], [-4.015, 6.022, -2.844], [-4.015, 10.037, -2.844], [0.0, 2.007, -2.844], [0.0, 6.022, -2.844], [-4.015, 4.015, -1.422], [-4.015, 8.029, -1.422], [0.0, 0.0, -1.422], [0.0, 4.015, -1.422], [0.0, 8.029, -1.422], [-6.022, 4.015, 0.0], [2.007, 4.015, 0.0], [2.007, 8.029, 0.0], [-2.007, 4.015, 0.0], [-2.007, 8.029, 0.0], [-2.007, 10.037, 1.411], [-6.022, 6.022, 1.411], [2.007, 6.022, 1.411], [-2.007, 2.007, 1.411], [-2.007, 6.022, 1.411], [0.0, 10.037, 2.822], [-4.015, 6.022, 2.822], [-4.015, 10.037, 2.822], [0.0, 2.007, 2.822], [0.0, 6.022, 2.822], [-4.015, 4.015, 4.245], [-4.015, 8.029, 4.245], [0.0, 0.0, 4.245], [0.0, 4.015, 4.245], [0.0, 8.029, 4.245], [-6.011, 4.001, 5.685], [2.011, 4.006, 5.685], [2.003, 8.034, 5.675], [-2.019, 4.015, 5.662], [-2.003, 8.025, 5.67], [-2.043, 2.022, 7.072], [-2.033, 6.016, 7.064], [2.009, 6.028, 7.078], [-6.005, 6.007, 7.096], [-1.989, 10.016, 7.092], [-0.033, 2.0, 8.47], [-0.032, 5.993, 8.481], [-3.999, 10.039, 8.492], [-3.992, 6.023, 8.544], [0.003, 9.997, 8.567], [0.226, 3.989, 9.869], [0.012, 0.014, 9.915], [-3.991, 3.992, 9.975], [-4.06, 8.063, 9.956], [0.093, 7.941, 9.964], [-6.018, 4.815, 11.59], [2.083, 7.278, 11.692], [-1.906, 3.853, 11.735], [-1.987, 8.411, 11.735], [-6.013, 8.065, 11.907], [-2.531, 1.537, 13.659], [-2.653, 6.132, 13.56], [-2.733, 10.908, 13.721], [-0.145, 1.219, 15.564], [-0.168, 6.266, 15.447], [-4.451, 3.041, 15.719], [-4.18, 8.51, 15.712], [2.684, 6.961, 17.201], [-1.241, 3.942, 17.11], [-1.454, 8.527, 17.148], [-5.213, 6.053, 17.28], [1.198, 9.329, 19.476], [-2.886, 5.925, 19.301], [-2.922, 10.975, 19.378], [1.132, 3.832, 19.151], [0.814, 7.25, 21.703], [-4.153, 3.632, 20.927], [-4.064, 8.474, 20.798], [-0.04, 1.5, 20.74]]}, "structure_relaxed_in_r2scan": {"lattice_angstrom": [[4.015, 8.029, 0.0], [-8.029, 4.015, 0.0], [-2.054, 0.944, 36.71]], "species": ["Bi", "Bi", "Bi", "Bi", "Bi", "As", "As", "As", "As", "As", "Al", "Al", "Al", "Al", "Al", "As", "As", "As", "As", "As", "Ga", "Ga", "Ga", "Ga", "Ga", "As", "As", "As", "As", "As", "Al", "Al", "Al", "Al", "Al", "As", "As", "As", "As", "As", "Ga", "Ga", "Ga", "Ga", "Ga", "As", "As", "As", "As", "As", "Al", "Al", "Al", "Al", "Al", "As", "As", "As", "As", "As", "Ga", "Ga", "Ga", "Ga", "Ga", "As", "As", "As", "As", "As", "Al", "Al", "Al", "Al", "Al", "As", "As", "As", "As", "As", "Ga", "Ga", "Ga", "Ga", "Ga", "Bi", "Bi", "Bi", "Bi", "Bi", "Bi", "Bi", "Bi", "Bi", "Bi", "Bi", "Bi", "Bi", "Bi", "Bi", "Bi", "Bi", "Bi", "Bi", "Bi", "Bi", "Bi", "Bi", "Bi"], "cartesian_positions_angstrom": [[0.187, 7.2, -13.707], [-0.144, 0.458, -13.138], [-4.001, 4.422, -13.118], [-3.954, 7.601, -13.057], [-0.022, 4.119, -13.217], [1.849, 8.047, -11.346], [-1.786, 7.987, -11.45], [-6.079, 4.015, -11.356], [-1.974, 4.064, -11.277], [-6.034, 8.034, -11.269], [-2.006, 9.96, -10.001], [-2.021, 1.975, -9.926], [2.057, 6.082, -9.92], [-1.962, 6.11, -9.909], [-6.061, 6.012, -9.897], [-0.022, 10.055, -8.535], [0.04, 6.034, -8.497], [-3.973, 10.038, -8.52], [-0.027, 2.015, -8.488], [-4.007, 6.022, -8.534], [0.009, 8.046, -7.093], [0.004, 4.03, -7.074], [0.006, -0.003, -7.085], [-4.007, 8.028, -7.098], [-4.021, 4.024, -7.098], [-6.019, 4.017, -5.668], [2.018, 4.015, -5.67], [2.011, 8.031, -5.669], [-2.014, 4.016, -5.673], [-2.001, 8.03, -5.674], [-2.007, 10.037, -4.256], [-6.022, 6.022, -4.256], [2.007, 6.022, -4.256], [-2.007, 2.007, -4.256], [-2.007, 6.022, -4.256], [0.0, 10.037, -2.844], [-4.015, 6.022, -2.844], [-4.015, 10.037, -2.844], [0.0, 2.007, -2.844], [0.0, 6.022, -2.844], [-4.015, 4.015, -1.422], [-4.015, 8.029, -1.422], [0.0, 0.0, -1.422], [0.0, 4.015, -1.422], [0.0, 8.029, -1.422], [-6.022, 4.015, 0.0], [2.007, 4.015, 0.0], [2.007, 8.029, 0.0], [-2.007, 4.015, 0.0], [-2.007, 8.029, 0.0], [-2.007, 10.037, 1.411], [-6.022, 6.022, 1.411], [2.007, 6.022, 1.411], [-2.007, 2.007, 1.411], [-2.007, 6.022, 1.411], [0.0, 10.037, 2.822], [-4.015, 6.022, 2.822], [-4.015, 10.037, 2.822], [0.0, 2.007, 2.822], [0.0, 6.022, 2.822], [-4.015, 4.015, 4.245], [-4.015, 8.029, 4.245], [0.0, 0.0, 4.245], [0.0, 4.015, 4.245], [0.0, 8.029, 4.245], [-6.008, 4.002, 5.68], [2.017, 4.002, 5.677], [2.004, 8.03, 5.669], [-2.02, 4.016, 5.65], [-2.002, 8.024, 5.659], [-2.043, 2.023, 7.068], [-2.035, 6.014, 7.063], [2.027, 6.019, 7.085], [-5.984, 6.006, 7.11], [-1.976, 10.012, 7.094], [-0.029, 1.996, 8.448], [-0.029, 5.976, 8.46], [-3.979, 10.036, 8.49], [-3.969, 6.019, 8.564], [0.013, 9.99, 8.563], [0.235, 3.977, 9.857], [0.067, 0.018, 9.908], [-3.959, 3.973, 10.009], [-3.962, 8.068, 9.987], [0.162, 7.916, 9.939], [-5.991, 4.851, 11.595], [2.144, 7.254, 11.677], [-1.876, 3.79, 11.798], [-1.876, 8.425, 11.783], [-5.991, 8.116, 11.86], [-2.738, 1.491, 13.62], [-2.711, 6.128, 13.548], [-2.819, 10.933, 13.707], [-0.234, 1.247, 15.464], [-0.179, 6.198, 15.287], [-4.582, 3.116, 15.717], [-4.328, 8.502, 15.68], [2.662, 7.027, 17.223], [-1.276, 3.915, 17.035], [-1.519, 8.484, 16.975], [-5.25, 6.131, 17.417], [1.133, 9.384, 19.488], [-2.826, 6.021, 19.361], [-2.886, 10.977, 19.225], [0.956, 3.899, 19.156], [0.865, 7.204, 21.615], [-4.199, 3.744, 20.923], [-4.07, 8.537, 20.746], [-0.082, 1.455, 20.682]]}}], "notes_on_the_results": {"notes": ["in cell 1 the two interfaces together are rich in the semiconductor's anions, as the search could choose among a face's endings and add atoms; a real contact with fewer to draw on could have another barrier", "the search could add or remove atoms at the chemical potentials given, as if from a reservoir, and the interface energy includes what that gained; had the two crystals been their only source, with pure elements left over or the alloy's proportions shifted, the same cells would give 0.75 J/m², or less if those elements reacted in turn", "along (001) this ordered alloy is a stack of pure planes, and the search tried only three of each face's four endings, so which parent compound's layer meets the contact, and a surplus of up to a plane, may come from that limit or from only a slight preference"]}, "run_times": ["structure search with the learned potential PET-MAD, 5 runs (109 to 144 atoms): 494 to 841 s each on 16 vCPUs (AMD EPYC).", "r²SCAN relaxation in our DFT code, 4 runs (109 to 144 atoms): 175 to 375 s each on 16 vCPUs (AMD EPYC, Intel Xeon).", "r²SCAN single point in our DFT code (144 atoms): 1,027 s on 16 vCPUs (AMD EPYC).", "r²SCAN single point in our DFT code, 3 runs (109 to 144 atoms): 163 to 209 s each on 16 vCPUs (AMD EPYC)."]}